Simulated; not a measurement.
{"formula": "HfCo2P2", "space_group": "I4/mmm", "property": "magnetocrystalline anisotropy and orbital moments", "method": {"name": "r²SCAN with spin–orbit coupling, in the projected form, by second variation, summed by tetrahedra", "program": "dft", "known_error": "On 20 ferromagnetic metals in our tests, given their measured structures and orders, it had the measured easy direction for 16 and the anisotropy constant within a factor of two for 10, but another order can reverse its sign. r²SCAN has no unique form for spins that can tilt. On 60 random magnets with small cells, in the DFT code but with smearing, older PAW data and coarser k-meshes, the spin–orbit part in its multicollinear form, which we trust less, differed from the projected form's by a median of 21%, and had the other sign for 6. In the projected form, second variation came within 10% of self-consistent runs for 56 of the 58 of those that had both."}, "notes": ["With so heavy an element, second variation can be a third off a self-consistent result.", "The anisotropy is for 0 K, and includes the dipolar energy. We haven't tested the orbital moments against measurements.", "The remaining notes are on the crystal's structure and ground state.", "r²SCAN puts the magnetic metals Cr, Fe and Co too low in energy beside many of their compounds, so one that has been made can seem unstable, most of all where that element is among its competing phases.", "r²SCAN can give a metal moments that are too large, or that the real one lacks, and can choose the wrong order."], "structure": {"cell": {"a": 3.679, "c": 9.204}, "sites": [["Hf", "2a", 0, 0, 0], ["Co", "4d", 0, 0.5, 0.25], ["P", "4e", 0, 0, 0.379]], "relaxed_in": "r²SCAN", "starting_structure": "a calculated one from the Alexandria database"}, "values": {"anisotropy_constant_MJ_per_m3": 0.67, "anisotropy_energy_meV_per_magnetic_atom": 0.13, "easy_axis": "c", "direction_is_clear_of_the_k_point_error": true, "orbital_moments_μB": {"spins along c": {"Co": 0.032}, "spins along a": {"Co": 0.022}}}, "ground_state": {"method": "r²SCAN", "program": "dft", "energy_above_hull_meV_per_atom": 61, "magnetic_order": "antiferromagnetic"}, "notes_on_the_results": {"notes": ["In the calculated order, spins are parallel out to 3.68 Å, and opposed in all of the Co–Co pairs at 4.60 Å and in none at 5.20 Å. The real crystal's pattern can be another.", "Spin–orbit coupling is added to the collinear state by second variation. In r²SCAN the spin moments within atomic spheres are Co ±0.77 μB.", "The easy axis is c. Spins at right angles to it, along a, cost 0.131 meV per magnetic atom more, so K = 0.67 MJ/m³, to within about 0.01 from the k-points and how they are summed.", "In meV per magnetic atom, the energy along a less that along c is made of +0.140 from spin–orbit coupling in second variation with smearing, +0.001 from removing the smearing and −0.010 from the dipolar fields between the atoms (without a sample's shape). Half the change in each element's spin–orbit energy is Hf +0.068, Co +0.066, P +0.000. That splits what two elements cause together equally between them, and would add up to the first part if second order were exact.", "Orbital moments are means over a site's atoms, projected on orthogonalised (Löwdin) atomic orbitals, in second variation, and positive where parallel to the atom's spin.", "The dipolar part is summed over the spin density of the run without spin–orbit coupling. It leaves out each atom's field on itself, taking an atom to be all the points that lie nearest to it.", "In its projected form, r²SCAN sees the spin density only along the direction that is being tested, so a tilt of the spins away from that direction has no exchange field.", "The finest k-mesh has 2,304 points. The directions' energies are summed on it by tetrahedra, which have no smearing but converge more slowly with the k-mesh. The density, the spin and orbital moments and the elements' shares have a Gaussian smearing of 0.1 eV. The PAW data and the cutoff, of 561 eV, are the defaults of the DFT code."]}, "run_times": {"this_property": ["r²SCAN single point (10 atoms, 288 k-points, spin-polarised): 45 s on 4 vCPUs (Intel Xeon).", "NumPy and SciPy, dipolar sum over the spin density: 9 s on 4 vCPUs (Intel Xeon).", "r²SCAN single point with force-theorem magnetic anisotropy, continued from the converged state (10 atoms, 288 k-points, 2,304-point k-mesh for the non-self-consistent bands, spin-polarised): 6.2 min on 4 vCPUs (Intel Xeon).", "Together these used 28 vCPU-minutes."]}}